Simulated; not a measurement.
{"material": "amorphous SiO₂/largely crystalline HfO₂ with an oxide layer of 50% Be and 50% Cs", "family": "dipole layers between amorphous silica and largely crystalline hafnia", "design": {"dopant": "Cs", "codopant": "Be", "share": 50}, "added_cations_1e14_per_cm2": {"Be": 3.63, "Cs": 3.63}, "method": "Learned potentials made this structure. NEP89 quenched the two films, and PET-MAD relaxed them, and then, with every mass set to 25 u, melted the middle of the stack at 5000 K, held it at 3200 K for 4.5 ps, cooled it to 1400 K in 9 ps and then to 100 K, and relaxed it. r²SCAN at 500 eV (PAW, Γ point, dipole correction) then relaxed it for up to 12 steps, towards 0.12 eV/Å. Atoms tagged 0 stayed where the potentials put them, and those tagged 2 moved as one body. The undoped stacks' and crystalline oxides' values were calculated beforehand in the DFT code, with the same PAW files. A threshold shift is the vacuum step of a blank, which is the same stack with a layer of HfO₂, less this stack's.", "check_against_measurements": "This method missed its check: for six elements, differences between mean shifts were 0.32 V off, where 0.25 was allowed and predicting no change gives 0.44. That supports a large change's direction, and not its size. The other quantities are unchecked. No measured shift was compared for Be. No measured shift was compared for Cs.", "limits": "There is no silicon channel, gate metal or fixed charge, and the layer was put at the interface by hand. The potentials have no explicit long-range electrostatics. PET-MAD's energies favour large dipoles more than r²SCAN's do, so it probably exaggerates differences between layers. The slab's free faces can set its gap. The melt's height is fixed by an assumed volume for each oxide, which the added thickness mostly repeats.", "note": "This is one small glass. Its step scatters from glass to glass by 0.6 to 1.2 V, depending on the layer, so only the mean of many is a prediction. A state's shares are as the DFT code divides it among the atoms, and another division would give other shares.", "zero_of_the_shifts": "The blank only adds HfO₂ to HfO₂, which should shift nothing, yet its vacuum step lies 0.26 ± 0.05 V from that of the stack with no layer, for an unknown cause. So the zero of these shifts is unsure by about that much, and those from the blank were mostly more negative than the measured ones.", "threshold_shift_of_all_cells_V": {"mean": -1.373, "standard_error": 0.101, "cells": 124, "mean_from_the_stack_with_no_layer": -1.105}, "r2SCAN": {"vacuum_step_hafnia_less_silica_eV": -1.454, "slab_gap_eV": 3.474, "highest_filled_state_shares": {"O": 0.93, "Si": 0.01, "Hf": 0.04, "Cs": 0.02, "Be": 0.01}, "lowest_empty_state_shares": {"O": 0.45, "Si": 0.01, "Hf": 0.47, "Cs": 0.07, "Be": 0.0}, "threshold_shift_V": 0.427, "largest_force_left_eV_per_angstrom": 0.102, "dopants": {"Be": {"effective_coordination_number": 3.02, "oxygen_bond_angstrom": 1.58, "share_of_its_oxygens_on_Si": 0.77, "share_of_its_oxygens_on_Hf": 0.23}, "Cs": {"effective_coordination_number": 6.34, "oxygen_bond_angstrom": 3.118, "share_of_its_oxygens_on_Si": 0.63, "share_of_its_oxygens_on_Hf": 0.42}}, "Si_O_Si_bridges": 43, "oxygens_on_one_Si": 10, "O_O_bonds": 0}, "structure_from_the_learned_potentials": {"cell_angstrom": [10.5, 10.5, 29.0], "elements": "O Si O Si O O O O O O Si O Si O O O O Si O Si O O O Si O O Si O O O O Si Si Si O O Si O Si O O O O O O O Si Si Si O Si O Si Si O Si O O O O Si O Si Si O O O O O O Si O O Hf O O O O O O O Hf O O Hf O O Hf Hf Hf Hf O O O O O Hf O O O O O Hf O Hf Hf Hf O Hf O Hf Hf O O O Hf O Hf Hf O O O O Hf O O O O O O Hf O O Hf O O Hf O O Hf Hf O O O Cs Be Be Be Cs Cs O O O O Be O O Cs", "tags": "10001100010110110101101110011001111100011100111000100111100001000000010011211212221112221112221121211221212112211211211221221222211222112112221111111111111111", "positions_angstrom": [[1.695, 3.608, 10.132], [8.499, 0.38, 6.471], [6.005, 5.307, 8.063], [9.253, 5.872, 7.006], [7.564, 0.885, 12.496], [6.907, 3.561, 9.94], [2.183, 1.842, 8.252], [8.112, 10.235, 7.914], [0.698, 2.908, 6.331], [5.981, 8.99, 9.28], [9.8, 2.844, 7.178], [9.824, 7.565, 10.848], [1.11, 2.202, 9.393], [5.594, 0.103, 7.444], [6.503, 5.064, 12.0], [10.337, 1.537, 12.731], [1.512, 9.627, 7.92], [6.071, 8.035, 10.577], [10.091, 1.973, 8.515], [8.835, 6.708, 9.907], [4.266, 4.142, 9.578], [7.318, 10.379, 5.459], [6.76, 0.747, 9.992], [7.668, 4.298, 11.189], [6.408, 9.125, 11.828], [7.854, 5.862, 6.174], [1.434, 7.113, 6.157], [0.37, 9.655, 11.882], [2.705, 8.524, 9.879], [1.994, 0.681, 5.891], [9.397, 4.352, 7.544], [3.88, 10.149, 12.764], [0.986, 0.609, 12.075], [3.016, 4.566, 10.529], [7.186, 8.049, 14.285], [4.851, 7.003, 11.02], [5.011, 2.874, 6.256], [5.503, 6.865, 5.956], [4.252, 7.87, 5.964], [7.343, 7.144, 10.279], [3.509, 8.69, 12.183], [1.218, 1.13, 10.563], [9.069, 6.907, 8.269], [4.816, 9.271, 5.248], [9.748, 8.073, 13.59], [2.526, 6.1, 10.361], [0.064, 8.126, 12.19], [2.5, 8.381, 8.312], [2.096, 2.129, 6.647], [8.59, 2.023, 6.448], [2.848, 7.537, 11.167], [5.71, 4.23, 5.675], [5.738, 3.947, 8.939], [8.678, 7.793, 14.891], [8.451, 3.27, 12.13], [6.425, 0.321, 11.537], [1.502, 7.34, 12.239], [1.685, 7.072, 7.776], [0.053, 6.23, 6.038], [9.991, 10.393, 6.165], [1.025, 9.971, 6.39], [8.87, 5.183, 10.47], [6.66, 10.376, 8.626], [6.28, 5.552, 6.462], [3.852, 8.416, 7.43], [5.303, 1.534, 5.374], [3.381, 3.003, 6.222], [5.571, 2.79, 7.8], [1.128, 8.597, 5.562], [3.765, 4.66, 11.991], [5.718, 0.02, 5.821], [2.946, 6.941, 5.471], [1.155, 2.552, 19.812], [7.998, 9.373, 18.025], [6.402, 9.213, 21.932], [6.308, 5.384, 18.126], [3.032, 5.466, 18.039], [6.399, 3.966, 21.934], [0.706, 4.483, 16.253], [8.152, 3.64, 23.745], [8.152, 8.892, 23.746], [4.65, 5.081, 22.227], [4.635, 7.868, 19.868], [2.955, 8.23, 17.981], [9.857, 1.487, 19.599], [9.9, 9.214, 21.929], [1.158, 1.198, 23.692], [8.15, 10.329, 22.219], [1.151, 4.087, 18.132], [2.905, 1.605, 19.625], [8.056, 4.032, 18.173], [9.904, 1.24, 21.738], [4.652, 1.198, 23.692], [2.898, 3.967, 21.934], [6.26, 2.884, 17.998], [1.243, 0.05, 20.114], [4.652, 10.328, 22.22], [4.687, 0.085, 20.068], [1.149, 3.638, 23.752], [0.955, 7.836, 19.47], [8.361, 7.859, 19.325], [6.401, 6.49, 21.743], [2.9, 7.744, 23.324], [8.424, 4.034, 16.282], [2.9, 2.491, 23.319], [4.648, 4.093, 18.538], [9.901, 2.494, 23.32], [2.952, 2.979, 18.029], [1.319, 9.52, 18.471], [1.146, 8.891, 23.746], [1.151, 5.079, 22.227], [9.855, 6.529, 19.664], [6.355, 0.15, 17.98], [2.903, 1.244, 21.732], [8.112, 0.064, 19.949], [2.881, 6.736, 19.542], [4.647, 3.638, 23.748], [6.432, 6.754, 19.547], [4.662, 9.347, 18.482], [9.904, 3.963, 21.933], [8.144, 1.201, 23.69], [1.166, 5.34, 19.982], [1.157, 6.451, 23.696], [1.15, 10.33, 22.219], [8.105, 5.383, 20.084], [2.905, 6.494, 21.74], [2.899, 9.219, 21.937], [9.9, 6.49, 21.742], [8.153, 6.45, 23.698], [9.929, 2.852, 18.12], [6.422, 1.48, 19.569], [6.399, 1.241, 21.734], [4.652, 8.888, 23.746], [6.402, 7.742, 23.324], [9.205, 6.369, 15.384], [8.113, 2.593, 19.772], [9.901, 7.746, 23.322], [4.626, 5.377, 20.107], [6.273, 8.167, 17.988], [6.399, 2.493, 23.317], [8.153, 5.08, 22.225], [4.651, 6.448, 23.702], [2.938, 0.215, 18.102], [4.659, 2.643, 19.956], [6.252, 3.13, 14.456], [9.647, 5.126, 16.248], [5.082, 5.501, 11.696], [6.179, 8.926, 13.626], [10.055, 1.53, 15.581], [2.944, 6.794, 15.259], [8.747, 8.852, 16.203], [10.012, 10.404, 18.109], [4.882, 9.735, 13.998], [4.849, 0.653, 11.853], [8.82, 1.81, 12.341], [2.432, 0.482, 12.912], [9.748, 5.471, 18.022], [0.376, 4.618, 13.095]]}, "structure_after_r2SCAN": {"cell_angstrom": [10.5, 10.5, 29.0], "elements": "O Si O Si O O O O O O Si O Si O O O O Si O Si O O O Si O O Si O O O O Si Si Si O O Si O Si O O O O O O O Si Si Si O Si O Si Si O Si O O O O Si O Si Si O O O O O O Si O O Hf O O O O O O O Hf O O Hf O O Hf Hf Hf Hf O O O O O Hf O O O O O Hf O Hf Hf Hf O Hf O Hf Hf O O O Hf O Hf Hf O O O O Hf O O O O O O Hf O O Hf O O Hf O O Hf Hf O O O Cs Be Be Be Cs Cs O O O O Be O O Cs", "tags": "10001100010110110101101110011001111100011100111000100111100001000000010011211212221112221112221121211221212112211211211221221222211222112112221111111111111111", "positions_angstrom": [[1.691, 3.607, 10.108], [8.499, 0.38, 6.471], [6.005, 5.307, 8.063], [9.253, 5.872, 7.006], [7.529, 0.852, 12.466], [6.933, 3.539, 9.893], [2.183, 1.842, 8.252], [8.112, 10.235, 7.914], [0.698, 2.908, 6.331], [6.009, 8.964, 9.237], [9.8, 2.844, 7.178], [9.882, 7.57, 10.725], [1.106, 2.192, 9.383], [5.594, 0.103, 7.444], [6.469, 5.039, 11.927], [10.285, 1.478, 12.656], [1.512, 9.627, 7.92], [6.072, 8.02, 10.536], [10.091, 1.973, 8.515], [8.838, 6.696, 9.886], [4.279, 4.134, 9.596], [7.318, 10.379, 5.459], [6.712, 0.753, 9.98], [7.661, 4.282, 11.152], [6.343, 9.127, 11.776], [7.854, 5.862, 6.174], [1.434, 7.113, 6.157], [0.407, 9.607, 11.86], [2.727, 8.539, 9.872], [1.994, 0.681, 5.891], [9.397, 4.352, 7.544], [3.843, 10.129, 12.748], [0.972, 0.579, 12.042], [3.004, 4.565, 10.505], [7.047, 7.854, 14.014], [4.847, 7.0, 10.981], [5.011, 2.874, 6.256], [5.503, 6.865, 5.956], [4.252, 7.87, 5.964], [7.363, 7.143, 10.309], [3.489, 8.655, 12.188], [1.234, 1.118, 10.545], [9.069, 6.907, 8.269], [4.816, 9.271, 5.248], [9.664, 7.983, 13.436], [2.551, 6.101, 10.298], [0.066, 8.076, 12.104], [2.5, 8.381, 8.312], [2.096, 2.129, 6.647], [8.59, 2.023, 6.448], [2.844, 7.527, 11.134], [5.71, 4.23, 5.675], [5.738, 3.947, 8.939], [8.528, 7.521, 14.602], [8.409, 3.229, 12.077], [6.375, 0.312, 11.512], [1.5, 7.287, 12.181], [1.685, 7.072, 7.776], [0.053, 6.23, 6.038], [9.991, 10.393, 6.165], [1.025, 9.971, 6.39], [8.867, 5.177, 10.462], [6.66, 10.376, 8.626], [6.28, 5.552, 6.462], [3.852, 8.416, 7.43], [5.303, 1.534, 5.374], [3.381, 3.003, 6.222], [5.571, 2.79, 7.8], [1.128, 8.597, 5.562], [3.734, 4.682, 11.982], [5.718, 0.02, 5.821], [2.946, 6.941, 5.471], [0.839, 2.228, 19.334], [7.68, 9.053, 17.684], [6.07, 8.895, 21.444], [5.961, 5.08, 17.639], [2.709, 5.148, 17.569], [6.067, 3.648, 21.445], [0.394, 4.152, 15.813], [7.82, 3.322, 23.256], [7.82, 8.573, 23.257], [4.318, 4.762, 21.739], [4.291, 7.558, 19.381], [2.624, 7.91, 17.499], [9.54, 1.188, 19.131], [9.568, 8.896, 21.441], [0.826, 0.88, 23.204], [7.818, 10.011, 21.731], [0.83, 3.76, 17.663], [2.582, 1.268, 19.131], [7.724, 3.733, 17.734], [9.572, 0.921, 21.25], [4.32, 0.88, 23.203], [2.566, 3.649, 21.446], [5.935, 2.571, 17.526], [0.947, -0.29, 19.62], [4.32, 10.01, 21.732], [4.343, -0.229, 19.576], [0.817, 3.32, 23.264], [0.607, 7.527, 18.951], [8.001, 7.537, 18.96], [6.069, 6.172, 21.254], [2.568, 7.426, 22.835], [8.078, 3.757, 15.846], [2.568, 2.173, 22.831], [4.316, 3.77, 18.069], [9.569, 2.175, 22.832], [2.635, 2.651, 17.553], [0.974, 9.213, 17.955], [0.814, 8.573, 23.258], [0.819, 4.76, 21.738], [9.53, 6.222, 19.184], [6.045, -0.169, 17.527], [2.571, 0.926, 21.244], [7.779, -0.26, 19.506], [2.536, 6.43, 19.054], [4.315, 3.32, 23.259], [6.084, 6.431, 19.075], [4.331, 9.032, 17.994], [9.572, 3.645, 21.445], [7.812, 0.883, 23.201], [0.829, 5.029, 19.503], [0.825, 6.132, 23.208], [0.818, 10.012, 21.73], [7.777, 5.045, 19.594], [2.573, 6.176, 21.251], [2.567, 8.9, 21.449], [9.568, 6.172, 21.254], [7.821, 6.132, 23.209], [9.589, 2.565, 17.67], [6.081, 1.173, 19.093], [6.067, 0.922, 21.245], [4.32, 8.569, 23.257], [6.07, 7.424, 22.836], [8.988, 6.036, 14.922], [7.775, 2.263, 19.304], [9.569, 7.428, 22.833], [4.297, 5.065, 19.625], [5.964, 7.851, 17.54], [6.067, 2.174, 22.829], [7.821, 4.762, 21.736], [4.319, 6.129, 23.213], [2.604, -0.108, 17.597], [4.329, 2.329, 19.485], [5.816, 3.046, 14.165], [9.339, 4.802, 15.82], [5.065, 5.508, 11.643], [6.078, 8.848, 13.489], [9.154, 1.09, 15.212], [2.925, 6.486, 14.891], [8.614, 8.47, 15.968], [9.676, 10.147, 17.69], [4.863, 9.723, 13.967], [4.802, 0.647, 11.832], [8.783, 1.779, 12.265], [2.41, 0.468, 12.894], [9.416, 5.188, 17.538], [0.373, 4.484, 12.933]]}, "run_times": ["melt and quench of 2 cells with the learned potential PET-MAD, 64 runs (158 atoms): 2,095 to 4,221 s each on 4 vCPUs (AMD EPYC, Intel Xeon).", "r²SCAN relaxation, 125 runs (158 atoms): 93 to 1,151 s each on 16 vCPUs (AMD EPYC, Intel Xeon).", "HSE06 single point, 4 runs (158 atoms): 336 to 896 s each on 16 vCPUs (AMD EPYC, Intel Xeon)."]}